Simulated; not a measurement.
{"formula": "PdAuZnAl", "space_group": "F-43m", "property": "Mössbauer parameters", "of": {"nucleus": "197Au"}, "method": {"name": "r²SCAN", "program": "dft", "known_error": "In our tests on ten salts, and no alloy, its splittings missed the measured ones by 0.4 mm/s on average, and by as much where they were small."}, "notes": ["The parameters are for atoms at rest. They are calculated with harder PAW data than usual. Velocities are for the γ ray of 77.3 keV.", "The line was fitted to shifts from −1.47 to +2.45 mm/s, so one outside that range may be further off.", "The values leave out spin–orbit coupling."], "structure": {"cell": {"a": 6.194}, "sites": [["Pd", "4a", 0, 0, 0], ["Au", "4b", 0.5, 0.5, 0.5], ["Zn", "4c", 0.25, 0.25, 0.25], ["Al", "4d", 0.75, 0.75, 0.75]], "relaxed_in": "r²SCAN", "starting_structure": "a calculated one from the Alexandria database"}, "values": {"sites": {"Au": {"isomer_shift_mm_per_s": null, "quadrupole_splitting_mm_per_s": 0}}}, "ground_state": {"method": "r²SCAN", "program": "dft", "energy_above_hull_meV_per_atom": 55, "magnetic_order": "none"}, "notes_on_the_results": {"notes": ["At Au the isomer shift comes out as +2.79 mm/s.", "By Löwdin's projections, Au's d orbitals hold 9.66 electrons. These counts move charge from anions to cations, so they compare only between sites with like neighbours, and to about 0.03 electron.", "The isomer shift is against a source in Pt, from the density at the nucleus by a straight line that is fitted to the measured shifts of 12 sites. It misses those by nearly a fifth of their range, so the shift isn't given as a value."]}, "run_times": {"this_property": ["r²SCAN single point with electric field gradients, 2 runs (4 atoms, 800 eV cutoff): 33 s (19×19×19 k-mesh) and 73 s (26×26×26 k-mesh) on 4 vCPUs (Intel Xeon).", "r²SCAN single point (4 atoms, 15×15×15 k-mesh): 16 s on 4 vCPUs (Intel Xeon).", "Together these used 8.1 vCPU-minutes."]}}